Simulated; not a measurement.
{"formula": "CaMn4S8", "space_group": "R-3m", "property": "plasma frequency and Fermi velocity", "method": {"name": "r²SCAN", "program": "The DFT code and BoltzTraP2 26.3.1", "known_error": "In our tests on 28 metals, its plasma frequencies missed the measured ones by 13% in the median and were mostly too high, most of all in the magnets Fe and FeSn, at 1.7 and 2.6 times the measured."}, "notes": ["BoltzTraP2 interpolated the bands from 231 irreducible k-points. The sums over the Fermi surface are at 300 K, without spin–orbit coupling. The plasma frequency is Drude's, unscreened. All electrons are taken to have one mean free path λ, which isn't calculated. Correlations that make electrons heavier are left out.", "These are the figures of the magnetic order that is given, and can change much with that order.", "The remaining notes are on the crystal's structure and ground state.", "Without a U, r²SCAN can turn an insulating sulfide or selenide with moments into a metal, as r²SCAN did GaV₄S₈ in our tests, though most such metals had no gap in HSE06 either.", "r²SCAN can give a metal moments that are too large, or that the real one lacks, and can choose the wrong order."], "caution": "The crystal's structure or ground state is in some doubt; see the notes after the results.", "structure": {"cell": {"a": 6.926, "c": 20.029}, "sites": [["Ca", "3a", 0, 0, 0], ["Mn", "3b", 0, 0, 0.5], ["Mn", "9d", 0.5, 0, 0.5], ["S", "6c", 0, 0, 0.231], ["S", "18h", 0.1611, 0.8389, 0.1009]], "relaxed_in": "r²SCAN", "starting_structure": "a calculated one from the Materials Project"}, "values": {"plasma_frequency_eV": 1.74, "rms_fermi_velocity_1e5_m_per_s": 2.66, "resistivity_times_mean_free_path_1e-16_ohm_m2": 45.3, "lowest_plasma_frequency_eV": 0.91, "highest_plasma_frequency_eV": 2.03, "resistivity_times_mean_free_path_along_best_axis_1e-16_ohm_m2": 34.0, "resistivity_times_mean_free_path_along_worst_axis_1e-16_ohm_m2": 137, "spin_polarisation_of_current_percent": 11}, "ground_state": {"method": "r²SCAN", "program": "dft", "energy_above_hull_meV_per_atom": 43, "magnetic_order": "ferrimagnetic", "kind_of_order_is_decided_in_this_method": false}, "notes_on_the_results": {"notes": ["The plasma frequency is 2.03 eV in the ab plane and 0.91 along c, with a root mean square of 1.74.", "The resistivity times λ is 34.0 × 10⁻¹⁶ Ω m² in the ab plane and 137 along c, with a harmonic mean of 45.3.", "The mean plasma frequency is 1.30 eV for the majority spin and 1.16 eV for the minority spin, which add in squares. In these sums the two spins have 0.20 and 0.15 states per eV and atom, with root-mean-square velocities of 2.64 and 2.68 × 10⁵ m/s. With one relaxation time, the current's spin polarisation is 11%, in favour of the majority spin.", "The remaining notes are on the crystal's structure and ground state.", "Learned potentials relaxed some other structures of this formula and put them higher, and DFT didn't calculate them, so one may still be lower.", "The magnetic order is undecided, since the lowest states are too close to rank with confidence.", "The Mn ions lie on a symmetry axis and, by a rough count from the net moment, may have their d level partly filled, and no run started from a Jahn–Teller distortion that alternates from ion to ion. So r²SCAN could have missed a gap that needs such a distortion, or an order of the orbitals or charges."]}, "run_times": {"this_property": ["r²SCAN single point with band energies, 5 runs (13 atoms, 400 k-points, spin-polarised): from 17 s (bands at 40 k-points) to 41 s (bands at 320 k-points) on 16 vCPUs (AMD EPYC), summing to 2.5 min.", "BoltzTraP2, band interpolation and Boltzmann transport, 3 runs (13 atoms): from 3 s (8 bands, 40 irreducible k-points) to 3 s (9 bands, 231 irreducible k-points) on 4 vCPUs, summing to 9 s.", "Together these used 41 vCPU-minutes."]}}